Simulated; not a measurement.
{"formula": "C14H14N2", "space_group": "P-1", "property": "effective masses", "method": {"name": "r²SCAN+rVV10 without spin–orbit coupling or phonons, as the bare bands' conductivity masses, averaged over each edge's carriers at 300 K", "program": "The DFT code and BoltzTraP2 26.3.1"}, "notes": ["A carrier's mass is the harmonic mean over directions.", "The distance to the next band is the least at one k-point, among the states within 0.1 eV of the edge.", "Values are capped at 50 mₑ. A heavier mass is only rough, and the interpolation's noise can make it far too light.", "Coordinates of k are in the reciprocal axes of the conventional cell.", "The remaining notes are on the crystal's structure and ground state.", "In a crystal of molecules, the gap in r²SCAN+rVV10 was typically 35 to 45% narrower than by G₀W₀ in our tests."], "structure": {"cell": {"a": 7.057, "b": 7.769, "c": 10.581, "alpha": 80.07, "beta": 73.23, "gamma": 81.08}, "sites": [["C", "2i", 0.031, 0.2567, 0.082], ["C", "2i", 0.052, 0.2195, 0.3083], ["C", "2i", 0.1169, 0.294, 0.1756], ["C", "2i", 0.101, 0.8877, 0.6529], ["C", "2i", 0.1203, 0.8526, 0.8789], ["C", "2i", 0.1897, 0.9239, 0.7461], ["C", "2i", 0.22, 0.6978, 0.3336], ["C", "2i", 0.2857, 0.2238, 0.6587], ["C", "2i", 0.2795, 0.7823, 0.2043], ["C", "2i", 0.3223, 0.5369, 0.3721], ["C", "2i", 0.3577, 0.0387, 0.7026], ["C", "2i", 0.4409, 0.7089, 0.1111], ["C", "2i", 0.4586, 0.4514, 0.8504], ["C", "2i", 0.4839, 0.4622, 0.2785], ["H", "2i", 0.0813, 0.3128, -0.0216], ["H", "2i", 0.1233, 0.2446, 0.3805], ["H", "2i", 0.093, 0.7555, 0.4049], ["H", "2i", 0.1543, 0.9435, 0.5492], ["H", "2i", 0.1647, 0.5227, 0.572], ["H", "2i", 0.1866, 0.8813, 0.9524], ["H", "2i", 0.2344, 0.3794, 0.1468], ["H", "2i", 0.1808, 0.299, 0.7333], ["H", "2i", 0.1988, 0.9072, 0.177], ["H", "2i", 0.3336, 0.5121, 0.9215], ["H", "2i", 0.4224, 0.0351, 0.7855], ["H", "2i", 0.4748, 0.9884, 0.6202], ["H", "2i", 0.4367, 0.6614, 0.6918], ["H", "2i", 0.4883, 0.7754, 0.0102], ["N", "2i", 0.2609, 0.4545, 0.5012], ["N", "2i", 0.3392, 0.2893, 0.536]], "relaxed_in": "r²SCAN+rVV10", "starting_structure": "a measured one from the Crystallography Open Database"}, "values": {"electron_mass_mₑ": 3.7, "electron_masses_by_direction_mₑ": {"at 2° from [01−1]": 1.6, "at 26° from the normal to the bc plane": 8.1, "at 17° from [111]": 14}, "electron_density_of_states_mass_mₑ": 6.1, "effective_density_of_conduction_states_at_300_K_per_cm3": 3.7e+20, "conduction_bottom_at": "near k = (0.27, 0.04, 0.01)", "distance_to_the_next_conduction_band_eV": 0.02, "hole_mass_mₑ": 11, "hole_masses_by_direction_mₑ": {"at 3° from a": 5.6, "at 3° from the normal to the ab plane": 10, "at 10° from the normal to the ac plane": "over 50"}, "hole_density_of_states_mass_mₑ": 9.6, "effective_density_of_valence_states_at_300_K_per_cm3": 7.5e+20, "valence_top_at": "zone-boundary point k = (0, 0.5, 0)", "distance_to_the_next_valence_band_eV": 0.11}, "ground_state": {"method": "r²SCAN+rVV10", "program": "dft", "energy_above_hull_meV_per_atom": 193, "magnetic_order": "none"}, "notes_on_the_results": {"notes": ["Holes, whose edge lies at the zone-boundary point k = (0, 0.5, 0): 5.62 mₑ at 3° from a, 10.2 at 3° from the normal to the ab plane and 100 at 10° from the normal to the ac plane, with a harmonic mean of 10.5. Their density-of-states mass, with all bands and valleys, is 9.64 mₑ. At the edge's own wavevector, the next band lies 0.33 eV lower. Among the states within 0.1 eV of the edge, that vertical distance falls to about 0.11 eV.", "The remaining notes are on the crystal's structure and ground state.", "Its volume ends 9% smaller than in the measured structure from which it began. The calculation leaves out thermal and zero-point expansion."], "on_the_method": {"known_error": "We have no test on crystals of molecules or on bands as narrow as its electrons' and holes', whose masses depend strongly on the functional, and whose real carriers often hop as small polarons."}}, "run_times": {"this_property": ["r²SCAN+rVV10 single point with band energies, 6 runs (60 atoms, 18 k-points): from 8 s (bands at 2 k-points) to 40 s (bands at 320 k-points) on 16 vCPUs (AMD EPYC), summing to 2.7 min.", "BoltzTraP2, band interpolation and Boltzmann transport (60 atoms, 6 bands, 565 irreducible k-points): 6 s on 4 vCPUs (Intel Xeon).", "Together these used 44 vCPU-minutes."]}}